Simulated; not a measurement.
{"step": "CHCH2CHC* → CCH2CHC* + H*", "face": "Ru(0001)", "about": "Part of a network of reactions for the thermal atomic layer deposition of Ru on itself. The slab was cut from the crystal at rev-vdW-DF2's lattice (a = 2.711, c = 4.276 Å), and is 6.4 Å thick, with its lowest 50% of atoms held. In rev-vdW-DF2's tests of this slab with Cl, CO and an adatom, a finer k-mesh than the energies' moved an energy of adsorption by up to 0.01 eV (0.5%), a wider cell (where the site was the same) by 0.01 eV (0.6%), and more held layers by 0.07 eV (3.3%), where the percentages are of those energies' mean size.", "method": "Plane-wave PAW DFT in our DFT code. rev-vdW-DF2 made the structures and vibrations, from starts that learned potentials proposed, and r²SCAN+rVV10, optB88-vdW and RPBE are single points on those structures. optB88-vdW is close kin to rev-vdW-DF2, so their agreement shows little, and RPBE has no dispersion, so it binds large fragments too weakly. A star marks what is adsorbed. Each fragment is alone in its cell on a clean face, where a film that grows is crowded and rough. Energies are electronic, with no zero-point energy unless they say so. The slab is Ru64, with its lowest 32 atoms held, in a cell of 1.02 nm² by 22.5 Å, with a dipole correction. Its k-mesh is 2×2 shifted for structures and 3×3 shifted for energies, which are extrapolated from a Gaussian smearing of 0.2 eV. Each energy had a search for lower electronic states. rev-vdW-DF2's also tested for a magnet, and the other methods have spin only where it found one. Wavenumbers are with the slab held still, so by the reduced mass the stretch of a bond to one of its atoms is too low, by up to about half where that atom is much the lighter. Reactants and products are each at their lowest found, and apart, from runs that aren't among those timed here. Atoms count as bonded within 1.22 times the sum of their covalent radii plus 0.1 Å, and hollows of different stacking aren't told apart.", "search": "The learned potential PET-MAD began 18 scans and 40 guesses with the bonds half made, and refined the lowest, which it also tried at 24 other places. Another learned potential climbed from 32 copies of the lowest tops. DFT tried 3 of the lowest paths, and a lower one may exist. Moves between sites and conformers are taken to be faster than the step. One calculator jumped between all these structures, which is the likely cause of any warning on its trajectory's energy.", "known_errors": ["Against 15 barriers of small molecules on Ru, Rh, Ir and NiAl, derived from measurements (three are those of functionals that match molecular beams, one of them RPBE), the mean absolute error was 0.41 eV (46% of the mean size) in rev-vdW-DF2, 0.50 (55%) in r²SCAN+rVV10, 0.35 (39%) in optB88-vdW and 0.16 (18%) in RPBE. On average rev-vdW-DF2 put the 7 from the gas 0.56 eV (77%) too low, the 5 splittings on the surface 0.29 eV (31%) too low and the 3 recombinations 0.28 eV (22%) too high. In rev-vdW-DF2, 29 differences between them of over 0.2 eV (0.87 on average) were 58% off, and 86% had the right sign. So rev-vdW-DF2 missed our pass mark (0.2 eV and 25%, with differences under 50% off and 85% right in sign). RPBE met it. Trends between faces are barely tested. No measured case had a halogen, a precursor or a large ligand, or was on Mo or a silicide.", "A random 162 steps were searched again on PET-MAD alone, about three times as hard and from another seed. In rev-vdW-DF2 its top was over 0.1 eV lower (about 14% of a typical barrier) in 24, and that much higher in 11. Only 10 of the lower ones were converged saddles that lead to the products, and those were at most 0.5 eV lower.", "As a test of the program alone, VASP made r²SCAN+rVV10 single points on the same structures for 1099 steps of smaller fragments without spin. Its barriers differed from our DFT code's by a mean 0.004 eV (0.6% of their mean size), and by at most 0.03."], "outcome": "The top is a saddle that was converged on DFT's forces, with a negative curvature along its mode. DFT relaxations from its two sides gave the structures before and after it. Those could stop at 0.05 eV/Å, so either may be a shelf and no true minimum.", "top_above_the_reactants_eV": {"rev-vdW-DF2": 0.22, "r²SCAN+rVV10": 0.22, "optB88-vdW": 0.25, "RPBE": 0.24, "range": "0.03 eV, 13% of their mean size (0.03 eV without RPBE)"}, "reaction_energy_eV": {"rev-vdW-DF2": -0.46, "r²SCAN+rVV10": -0.51, "optB88-vdW": -0.41, "RPBE": -0.42, "range": "0.10 eV, 22% of their mean size (0.10 eV without RPBE)", "signs": "agree"}, "rates": {"about": "By transition-state theory, at kT/h over the highest in free energy of the top and the two sides, with no tunnelling, diffusion or count of equivalent paths. Where two fragments meet, a constant is per site, and is to be multiplied by both coverages. The adsorbate's atoms vibrate harmonically on a rigid slab, with imaginary modes and those under 50 cm⁻¹ raised to that, which understates the entropy of what is loosely bound.", "°C": [200, 300, 400], "forward": {"rev-vdW-DF2_zero_point_change_to_the_top_eV": -0.11, "rev-vdW-DF2_prefactor_over_the_top_at_300_°C_per_s": "1.0e+13", "log10_rate_constant_per_s": {"rev-vdW-DF2": [11.7, 12.0, 12.2], "r²SCAN+rVV10": [11.7, 12.0, 12.2], "optB88-vdW": [11.4, 11.7, 12.0], "RPBE": [11.5, 11.8, 12.1], "range": [0.3, 0.3, 0.2], "range_without_RPBE": [0.3, 0.3, 0.2]}}, "backward": {"rev-vdW-DF2_zero_point_change_to_the_top_eV": -0.03, "rev-vdW-DF2_prefactor_over_the_top_at_300_°C_per_s": "1.4e+13", "log10_rate_constant_per_s": {"rev-vdW-DF2": [6.2, 7.4, 8.3], "r²SCAN+rVV10": [5.5, 6.9, 7.9], "optB88-vdW": [6.2, 7.5, 8.4], "RPBE": [6.3, 7.6, 8.5], "range": [0.8, 0.7, 0.6], "range_without_RPBE": [0.7, 0.6, 0.5]}}}, "in_rev-vdW-DF2": {"apart": {"CHCH2CHC*": "C to 3 Ru (×2); C to 1 Ru; H to 1 Ru", "CCH2CHC*": "C to 3 Ru (×2); C to 1 Ru", "H*": "H to 3 Ru"}, "along_the_path": {"before": {"eV_against_the_top_on_the_structures_mesh": -0.24, "parting_C7–H8_Å": 1.17, "bonded": "C to 3 Ru (×2); C to 1 Ru; H to 1 Ru"}, "top": {"eV_against_the_top_on_the_structures_mesh": 0.0, "parting_C7–H8_Å": 1.59, "bonded": "C to 3 Ru (×2); C to 1 Ru; H to 1 Ru"}, "after": {"eV_against_the_top_on_the_structures_mesh": -0.54, "parting_C7–H8_Å": 3.26, "bonded": "C to 3 Ru (×2); C to 1 Ru; H to 3 Ru"}}, "at_the_top": {"bonds_to_the_slab_Å": {"C1–Ru(s)": [1.99, 2.03, 2.1], "C2–Ru(s)": [2.41], "C7–Ru(s)": [2.02, 2.04, 2.07], "H8–Ru(s)": [1.67]}, "own_bonds_Å": {"C1–C2": 1.4, "C2–H3": 1.1, "C2–C4": 1.53, "C4–H5": 1.11, "C4–H6": 1.1, "C4–C7": 1.52}, "bader_charge_e": -0.9, "bader_charges_e": {"C1": -0.49, "C2": -0.08, "H3": 0.06, "C4": 0.06, "H5": 0.04, "H6": 0.03, "C7": -0.45, "H8": -0.06}, "work_function_eV": {"clean": 5.3, "with_it": 4.77}, "d_band_centre_of_the_bonded_atoms_when_clean_eV": -1.46, "largest_move_of_a_slab_atom_Å": 0.13, "wavenumbers_cm-1": "758i 157 258 265 368 378 416 464 483 543 662 760 879 902 1015 1090 1150 1204 1352 1395 1828 2870 2936 3040", "structure_Å": "C1 0.00 0.00 1.32; C2 -1.00 0.00 2.30; H3 -1.12 -0.80 3.04; C4 -1.54 1.39 2.63; H5 -0.89 1.85 3.40; H6 -2.57 1.36 3.05; C7 -1.47 2.19 1.33; H8 -1.56 3.71 1.79; Ru(s) -1.49 -0.82 0.09; Ru(s) 1.31 -0.85 0.09; Ru(s) -0.04 1.57 0.04; Ru(s) -2.90 1.50 0.04; Ru(s) -1.45 3.87 0.13"}}, "run_times": ["a search for a fragment's poses with the learned potential PET-MAD (72 atoms): 394 s on 16 vCPUs (AMD EPYC).", "a search for a step's saddles with the learned potential PET-MAD (72 atoms): 435 s on 16 vCPUs (Intel Xeon).", "rev-vdW-DF2 search for a saddle and its ends in our DFT code, with the learned potential PET-MAD choosing the steps, 2 runs (72 atoms): 511 to 606 s each on 16 vCPUs (AMD EPYC).", "rev-vdW-DF2 relaxation of a slab in our DFT code (64 atoms): 29 s on 16 vCPUs (AMD EPYC).", "rev-vdW-DF2 single point on a slab in our DFT code, with a search for lower electronic states, 3 runs (64 to 72 atoms): 16 to 459 s each on 16 vCPUs (AMD EPYC, Intel Xeon).", "r²SCAN+rVV10 single point on a slab in our DFT code, with a search for lower electronic states, 2 runs (64 to 72 atoms): 130 to 168 s each on 16 vCPUs (AMD EPYC).", "optB88-vdW single point on a slab in our DFT code, with a search for lower electronic states, 2 runs (64 to 72 atoms): 32 to 82 s each on 16 vCPUs (AMD EPYC).", "RPBE single point on a slab in our DFT code, with a search for lower electronic states, 2 runs (64 to 72 atoms): 24 to 48 s each on 16 vCPUs (AMD EPYC, Intel Xeon).", "searches for saddles and their ends with a learned potential, and not DFT (72 atoms): 5 s on one shared H100.", "rev-vdW-DF2 force constants of an adsorbate by finite differences in our DFT code, 2 runs (72 atoms): 289 to 356 s each on 16 vCPUs (AMD EPYC)."]}